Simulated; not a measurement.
{"material": "amorphous B₅₀N₅₀ at 2.188 g/cm³", "family": "covalent amorphous films", "design": {"base": "B", "second": "N", "second_percent": 50, "third": null, "third_percent": 0, "fourth": null, "fourth_percent": 0, "packing": 60}, "nominal_atomic_percent": {"B": 50.0, "N": 50.0}, "method": "One cell of this glass, which learned potentials quenched from the melt and DFT then relaxed. One cell's values scatter about the glass's. Springs hindered gas molecules from forming while it was hot, and where there is Si they also hinder any O from bonding to C or H. The density is an input. So fast a quench leaves far more dangling bonds than a real film has, and the composition may really crystallise or unmix. VASP then calculated the cells in r²SCAN+rVV10 at one k-point, without spin. A cell counts as relaxed if no force is over 0.15 eV/Å. A learned potential proposes how the ions follow a strain or a field, and directions in which it slides are pinned. That can leave one cell's modulus a fifth too high. The moduli are Voigt's averages, an upper bound. Neighbours are counted within 0.4 Å of the sum of their covalent radii but not across four-membered rings, and their means are over the atoms other than hydrogen. The mean bond length averages each kind of bond's median, and leaves out bonds to hydrogen. The formation energy is from the elements' crystals and molecules, whose runs had their own cutoff and k-meshes, with no correction. The electrons' responses are plain r²SCAN's. The spectrum is of independent electrons on a finer mesh, with the empty bands raised by HSE06's shift. The index is at 633 nm, from ε∞ in a finite field, with that spectrum's dispersion. A defect's absorption can pull a cell's index below √ε∞.", "check_against_measurements": {"summary": "Against measurements on deposited films, at their measured densities, this method's mean error, and its root-mean-square error in a change, were: Young's modulus 15% high and 31% (9 cases, and 4 with no value); index 31% high and 76% (10 cases, and 7 with no value); dielectric constant κ 4% low and 23% (13 cases, and 1 with no value). Over amorphous materials of all sorts, they were 1% high and 2% for 50 bond lengths, and 1% high and 13% for 53 coordination numbers. The index did no better than predicting no change. No formation energy or thermal conductivity was compared.", "properties": {"Young's modulus": {"bar": "missed, with an error in a change of 31%, against a bar of 22% and 143% for predicting no change", "least_change_taken_as_resolved": "37%"}, "dielectric constant κ": {"bar": "missed, with an error in a change of 23%, against a bar of 15% and 40% for predicting no change", "least_change_taken_as_resolved": "27%"}, "mean bond length": {"bar": "missed, with an error in a change of 2.7% among films, against a bar of 2% and 22% for predicting no change", "least_change_taken_as_resolved": "4%"}, "mean coordination number": {"bar": "missed, with an error in a change of 13% (15% among films), against a bar of 10% and 69% for predicting no change", "least_change_taken_as_resolved": "17%"}}, "failed": {"refractive index": "an error in a change of 76%, against a bar of 3.5% and 18% for predicting no change"}}, "atoms_in_the_cell": {"B": 50, "N": 50}, "density_g_per_cm3": 2.188, "youngs_modulus_gpa": 163.644, "mean_coordination": 3.04, "mean_bond_length_angstrom": 1.45, "formation_energy_ev_per_atom": -1.024, "pressure_gpa": 2.868, "static_dielectric_constant": 5.521, "refractive_index": 1.944, "bulk_modulus_gpa": 144.865, "shear_modulus_gpa": 62.377, "electronic_dielectric_constant": 3.645, "hse06_gap_between_levels_at_gamma_ev": 3.921, "failures": [], "structure_from_the_learned_potential": {"cubic_cell_side_angstrom": 9.802, "positions_angstrom": {"B": [[5.709, 8.553, 2.469], [2.181, 5.49, 7.043], [3.57, 3.121, 3.12], [4.412, 2.212, 5.266], [5.7, 1.022, 1.506], [8.309, 2.849, 7.706], [9.743, 3.38, 5.601], [7.535, 0.656, 8.367], [3.413, 7.967, 7.545], [1.741, 7.982, 1.082], [4.448, 4.456, 8.915], [3.746, 0.552, 6.794], [1.192, 7.198, 7.063], [9.627, 6.975, 9.552], [6.001, 6.251, 3.098], [9.501, 4.675, 3.484], [2.148, 5.147, 2.956], [6.441, 2.606, 9.622], [9.387, 8.954, 8.174], [1.514, 9.471, 6.895], [3.744, 4.647, 1.364], [1.885, 1.891, 5.927], [9.667, 1.565, 2.017], [3.837, 6.999, 1.864], [6.143, 3.728, 5.383], [9.712, 9.029, 2.369], [2.454, 4.091, 5.175], [6.041, 2.288, 3.508], [6.024, 4.615, 1.13], [9.382, 5.643, 5.832], [3.803, 9.373, 1.039], [7.464, 8.086, 8.971], [5.505, 6.695, 8.201], [6.985, 6.008, 5.391], [2.247, 3.619, 8.874], [1.886, 0.614, 1.476], [9.775, 2.909, 9.745], [9.464, 1.262, 6.823], [0.206, 4.734, 8.398], [4.588, 5.124, 6.478], [7.21, 4.178, 3.195], [5.81, 1.819, 7.243], [0.295, 6.646, 2.166], [5.488, 9.221, 8.09], [7.584, 0.333, 2.8], [8.181, 3.449, 1.343], [8.025, 6.202, 7.84], [3.884, 2.159, 0.31], [1.936, 2.772, 1.367], [7.866, 7.676, 3.365]], "N": [[0.843, 6.857, 0.811], [3.345, 3.191, 1.622], [2.516, 6.893, 7.505], [3.617, 3.192, 8.921], [3.289, 1.583, 5.891], [6.748, 9.326, 8.767], [8.076, 6.08, 6.399], [1.372, 3.085, 0.121], [8.845, 2.5, 6.39], [0.987, 0.913, 6.446], [5.098, 9.543, 1.628], [7.091, 6.612, 4.082], [6.165, 4.962, 2.527], [6.859, 3.254, 4.241], [3.221, 4.835, 6.126], [8.502, 4.184, 2.552], [9.262, 5.949, 8.631], [7.003, 2.113, 8.237], [4.798, 7.944, 7.991], [8.83, 0.459, 7.858], [9.001, 0.452, 2.67], [1.155, 9.171, 1.625], [6.9, 6.81, 8.569], [8.987, 2.313, 0.981], [0.772, 5.509, 2.934], [2.905, 9.249, 7.065], [4.844, 5.38, 7.895], [6.648, 1.438, 2.532], [1.358, 3.172, 5.601], [3.203, 8.038, 1.099], [5.806, 5.094, 5.616], [4.832, 4.896, 0.447], [5.041, 0.612, 7.414], [3.075, 0.78, 0.64], [2.699, 4.048, 3.756], [8.863, 8.209, 9.299], [0.584, 8.469, 7.314], [1.601, 4.608, 8.113], [1.296, 1.757, 2.171], [5.106, 7.243, 2.548], [9.24, 4.537, 4.879], [9.205, 7.698, 2.76], [5.343, 1.891, 0.407], [3.148, 5.704, 2.048], [7.018, 3.729, 0.55], [7.02, 8.827, 3.033], [9.171, 3.525, 8.598], [4.572, 2.355, 3.818], [0.835, 6.082, 6.266], [5.523, 2.616, 6.125]]}}, "structure_relaxed_by_dft": {"cubic_cell_side_angstrom": 9.802, "positions_angstrom": {"B": [[5.707, 8.548, 2.468], [2.192, 5.482, 7.034], [3.558, 3.117, 3.124], [4.405, 2.208, 5.269], [5.689, 1.016, 1.509], [8.288, 2.874, 7.701], [9.734, 3.351, 5.597], [7.539, 0.677, 8.403], [3.412, 7.981, 7.571], [1.74, 7.99, 1.071], [4.467, 4.466, 8.907], [3.743, 0.562, 6.808], [1.189, 7.198, 7.07], [9.628, 6.985, 9.557], [5.994, 6.239, 3.103], [9.508, 4.645, 3.476], [2.138, 5.145, 2.944], [6.439, 2.626, 9.637], [9.385, 8.964, 8.201], [1.504, 9.476, 6.93], [3.742, 4.641, 1.35], [1.88, 1.884, 5.942], [9.669, 1.568, 1.993], [3.839, 6.985, 1.848], [6.145, 3.719, 5.371], [9.702, 9.033, 2.349], [2.434, 4.079, 5.171], [6.038, 2.283, 3.51], [6.043, 4.615, 1.136], [9.385, 5.64, 5.82], [3.804, 9.365, 1.032], [7.458, 8.106, 9.0], [5.511, 6.707, 8.208], [6.985, 6.006, 5.383], [2.256, 3.62, 8.857], [1.881, 0.62, 1.48], [9.788, 2.89, 9.703], [9.459, 1.271, 6.855], [0.217, 4.751, 8.386], [4.589, 5.118, 6.471], [7.233, 4.167, 3.206], [5.799, 1.834, 7.247], [0.278, 6.642, 2.166], [5.484, 9.238, 8.117], [7.587, 0.338, 2.8], [8.2, 3.428, 1.313], [8.041, 6.221, 7.838], [3.899, 2.157, 0.304], [1.937, 2.778, 1.351], [7.866, 7.687, 3.374]], "N": [[0.842, 6.855, 0.814], [3.348, 3.193, 1.623], [2.52, 6.908, 7.478], [3.637, 3.201, 8.909], [3.285, 1.577, 5.893], [6.743, 9.35, 8.797], [8.078, 6.077, 6.399], [1.383, 3.072, 0.096], [8.829, 2.497, 6.399], [0.979, 0.915, 6.474], [5.096, 9.531, 1.626], [7.094, 6.618, 4.084], [6.197, 4.958, 2.531], [6.856, 3.236, 4.238], [3.226, 4.814, 6.117], [8.525, 4.112, 2.55], [9.272, 5.972, 8.629], [7.002, 2.128, 8.242], [4.799, 7.957, 8.014], [8.833, 0.473, 7.896], [9.004, 0.457, 2.668], [1.151, 9.171, 1.622], [6.912, 6.831, 8.557], [8.988, 2.281, 0.929], [0.762, 5.513, 2.933], [2.898, 9.265, 7.1], [4.852, 5.396, 7.889], [6.639, 1.435, 2.529], [1.348, 3.155, 5.605], [3.196, 8.032, 1.099], [5.81, 5.088, 5.602], [4.846, 4.89, 0.451], [5.048, 0.616, 7.413], [3.077, 0.771, 0.642], [2.681, 4.044, 3.75], [8.86, 8.226, 9.328], [0.572, 8.461, 7.332], [1.617, 4.622, 8.121], [1.291, 1.768, 2.156], [5.107, 7.233, 2.541], [9.248, 4.519, 4.873], [9.191, 7.695, 2.743], [5.354, 1.882, 0.41], [3.153, 5.693, 2.041], [7.031, 3.741, 0.541], [7.017, 8.833, 3.039], [9.171, 3.552, 8.578], [4.56, 2.35, 3.822], [0.833, 6.064, 6.275], [5.508, 2.625, 6.131]]}}, "run_times": ["melt and quenches on learned NEPs in LAMMPS, and an anneal on PET-MAD-S 1.6, 6 runs (100 atoms): 4,139 to 4,462 s each on 4 vCPUs (AMD EPYC).", "r²SCAN+rVV10 relaxation in VASP, 5 runs (100 atoms): 176 to 1,944 s each on 16 vCPUs (AMD EPYC, Intel Xeon).", "r²SCAN response to a field in VASP, 3 runs (100 atoms): 347 to 831 s each on 16 vCPUs (AMD EPYC).", "r²SCAN+rVV10 force constants in VASP, 3 runs (100 atoms): 440 to 761 s each on 16 vCPUs (AMD EPYC).", "r²SCAN+rVV10 elastic constants in VASP, 5 runs (100 atoms): 316 to 2,751 s each on 16 vCPUs (AMD EPYC, Intel Xeon).", "HSE06 levels in VASP, 3 runs (100 atoms): 48 to 72 s each on 16 vCPUs (AMD EPYC, Intel Xeon).", "r²SCAN optical spectrum in VASP, 3 runs (100 atoms): 239 to 310 s each on 16 vCPUs (AMD EPYC, Intel Xeon).", "r²SCAN response to a field in VASP (again, by damped steps, as the Born charges had missed their sum rule) (100 atoms): 1,350 s on 16 vCPUs (AMD EPYC)."]}